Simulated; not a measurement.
{"formula": "Co3Si", "space_group": "Fm-3m", "property": "relaxed structure and formation energy", "method": {"name": "r²SCAN", "program": "dft", "known_error": "On magnetic metals in our tests, it missed measured formation enthalpies by 0.08 eV per atom and volumes by 2% on average. Its competing phases and elements may have used any of our builds. Put on one zero, their energies agreed within 0.13 meV per atom in nine of ten, but about one magnetic run in fifty ended in another state."}, "notes": ["A learned potential took the relaxation's first steps, and DFT finished it. No distortion of lower symmetry was looked for, except any that an order of spins or orbitals brings, so the crystal may be unstable against one.", "The hull is built from a list of measured and predicted phases of these elements, in the same method. Most of those were relaxed by a learned potential and then loosely by DFT, which in a few left the potential's cell as it was.", "In our tests the cohesive energies of 22 transition metals missed by 0.4 eV per atom on average, and a compound carries its elements' errors in proportion.", "The states at the Fermi level are averaged over about 0.1 eV.", "A label such as Co1 counts that element's sites, in the structure's order.", "The formation energy is relative to ferromagnetic fcc Co (lower in r²SCAN than its usual form) and diamond Si.", "r²SCAN puts the magnetic metals Cr, Fe and Co too low in energy beside many of their compounds, so one that has been made can seem unstable, most of all where that element is among its competing phases. In our tests, the formation energies of CoSb, Co₂P, Zr₂Co, HfCo₂, FeGe, FeSi and Cr₃Si lay about 0.1 to 0.2 eV per atom above measured ones, but those of Pt's alloys with Cr or Fe (CrPt₃, FePt, FePt₃ and Fe₃Pt) lay about as far below.", "r²SCAN can give a metal moments that are too large, or that the real one lacks, and can choose the wrong order."], "caution": "Some of these results are doubtful; see the notes after them.", "structure": {"cell": {"a": 5.543}, "sites": [["Co", "4a", 0, 0, 0], ["Co", "8c", 0.25, 0.25, 0.25], ["Si", "4b", 0.5, 0.5, 0.5]], "relaxed_in": "r²SCAN", "before_relaxation": {"source": "a calculated one from the Alexandria database", "space_group": "I4/mmm", "cell": {"a": 3.576, "c": 6.686}, "sites": [["Co", "2a", 0, 0, 0], ["Co", "4d", 0, 0.5, 0.25], ["Si", "2b", 0, 0, 0.5]]}}, "values": {"formation_energy_eV_per_atom": -0.24, "energy_above_hull_meV_per_atom": 0, "cohesive_energy_eV_per_atom": 4.95, "band_gap_eV": 0.0, "states_at_fermi_level_per_eV_per_atom": 0.7, "unenhanced_sommerfeld_coefficient_mJ_per_K2_per_mol_of_atoms": 1.66, "density_g_per_cm3": 7.99, "volume_Å3_per_atom": 10.64, "magnetic_order": "ferromagnetic", "kind_of_order_is_decided_in_this_method": true, "net_moment_μB_per_formula_unit": 4.3, "dimensions_of_bonding": 3, "is_polar": false, "nearest_neighbours_Å": {"Co–Co": 2.4, "Co–Si": 2.4}, "neighbours": {"Co1": "8 Co at 2.40 Å and 6 Si at 2.77 Å", "Co2": "4 Si at 2.40 Å and 10 Co (4 at 2.40 and 6 at 2.77 Å)", "Si": "14 Co (8 at 2.40 and 6 at 2.77 Å)"}, "shortest_distances_of_other_pairs_Å": {"Si–Si": 3.92}, "lowest_mixture_of_other_formulas": [{"formula": "CoSi", "space_group": "P2_13", "share_of_atoms": 0.5, "formation_energy_eV_per_atom": -0.479, "structure_is_from": "the Materials Project"}, {"formula": "Co", "share_of_atoms": 0.5}], "energy_above_that_mixture_meV_per_atom": -1}, "measured": ["Measured on Co3Si (phase not stated): band gap 0 eV (metallic, no gap)."], "notes_on_the_results": {"notes": ["The crystal's relaxation moved far from the starting structure.", "The crystal's relaxation began in space group I4/mmm with 4 atoms in the primitive cell, and ended within 0.03 Å of the higher symmetry of space group Fm-3m.", "Another structure of this formula, one from OQMD in space group Cmcm, lies 16 meV per atom above the crystal.", "The relaxed crystal is itself among the listed phases, one built by analogy with a form of Fe₃Si."]}, "run_times": {"relaxation_and_ground_state": ["The learned potential PET-OMat, first guess at the structure, which DFT may not use (4 atoms): 8 s on 4 vCPUs (AMD EPYC).", "r²SCAN single point, 14 runs: from 3 s (4 atoms, 1,024 k-points, light settings) to 48 s (8 atoms, 512 k-points, spin-polarised, light settings) on 4 vCPUs (Intel Xeon), summing to 3.6 min.", "r²SCAN single point, 2 runs (16 atoms, spin-polarised): 11 s (256 k-points, light settings) and 20 s (540 k-points) on 16 vCPUs (Intel Xeon).", "r²SCAN relaxation, 2 runs (4 atoms, spin-polarised): 15 s (10×10×10 k-mesh, 6 steps) and 24 s (864 k-points, 15 steps) on 4 vCPUs (Intel Xeon).", "r²SCAN relaxation, 7 runs (spin-polarised): from 6 s (4 atoms, 17×17×17 k-mesh, 5 steps) to 82 s (8 atoms, 500 k-points, 11 steps) on 16 vCPUs (Intel Xeon), summing to 4.3 min.", "r²SCAN single point with band energies (4 atoms, 17×17×17 k-mesh, bands at 177 k-points, spin-polarised): 33 s on 4 vCPUs (Intel Xeon).", "Together these used 97 vCPU-minutes."]}}